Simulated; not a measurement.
{"formula": "Sr2BiV3O11", "space_group": "P-1", "property": "point defect", "of": {"defect": "Pb on Bi's site"}, "method": {"name": "r²SCAN supercell at one k-point, searched from several starting structures in PBEsol, relaxed in VASP, given its energies by single points in our DFT code, corrected for its size, and set against HSE06's band edges", "program": "VASP 6.6.1 for the supercells' structures, with our DFT code for their energies, our DFT code for the band edges and the permittivity, and pydefect 0.10.1 for the correction", "known_error": "Twenty-four acceptors' levels were 0.26 eV from measured ones on average, and mostly too deep; formation energies were 0.5 eV off for Schottky and Frenkel pairs, nearly all in halides, and a like calculation of neutral oxygen vacancies was 0.8 eV off. All those tests but the oxygen vacancies' had VASP's energies for the supercells, and not our DFT code's. The cells weren't relaxed again in our DFT code, which would usually change the energies only slightly."}, "notes": ["Charges from +1 to −1 were calculated, in a supercell of 68 atoms whose images lie 9.7 Å apart. There, at one mean-value k-point, away from Γ, VASP relaxed nine defect structures with PBEsol, and then, with r²SCAN, the best at each charge that the defect held. A relaxation stops, often at its first step in the second functional, once it is predicted to gain under 4 meV more in the first or 8 meV in the second, and that gain is counted. One that runs out of steps may have up to 50 meV left. The size correction (after Kumagai and Oba) uses a static permittivity of 12.8 to 20.0 by axis.", "Spin–orbit coupling is left out, and could move a level in the 6p shell of Pb by half an eV or more, though hardly one in its 6s shell.", "Only the nearest neighbours are listed, so longer bonds may be left out. In such a compound of Bi and V, HSE06's gap may be too wide as well as too narrow, and the levels' depths err with it. The edges' error also passes into the formation energies of charged states, and of those with a shallow or localised carrier."], "values": {"host_band_gap_eV": 4.05, "stable_charges": [1, -1], "transition_levels": [{"charges": "+1/-1", "above_valence_band_eV": 1.49, "below_conduction_band_eV": 2.56}], "formation_energy_with_fermi_level_at_valence_band_top_eV": {"+1": -0.53, "-1": 2.45}, "formation_energy_with_fermi_level_in_mid_gap_eV": 0.42, "growth_for_these_energies": {"favours_the_defect": "most", "chemical_potentials_from_elements_at_0_K_eV": {"Pb": -2.27, "Bi": -2.37}, "in_equilibrium_with": ["O₂ gas at 1000 K and 1 bar", "solid Sr₂V₂O₇ from the Materials Project", "solid Pb₂V₂O₇ from the Materials Project"]}}, "structure": {"cell": {"a": 6.984, "b": 7.009, "c": 10.225, "alpha": 98.87, "beta": 95.76, "gamma": 92.54}, "sites": [["Sr", "2i", 0.147, 0.2543, 0.4761], ["Sr", "2i", 0.1583, 0.6079, 0.8646], ["Bi", "2i", 0.3468, 0.076, 0.1406], ["V", "2i", 0.1392, 0.1114, 0.8351], ["V", "2i", 0.3423, 0.7634, 0.5391], ["V", "2i", 0.3683, 0.5769, 0.237], ["O", "2i", 0.0451, 0.0578, 0.2327], ["O", "2i", 0.084, 0.2584, 0.9726], ["O", "2i", 0.1634, 0.4655, 0.2633], ["O", "2i", 0.1861, 0.9139, 0.489], ["O", "2i", 0.2002, 0.2576, 0.7301], ["O", "2i", 0.1998, 0.6041, 0.5986], ["O", "2i", 0.3276, 0.7493, 0.1375], ["O", "2i", 0.3285, 0.9719, 0.8927], ["O", "2i", 0.4686, 0.1264, 0.3506], ["O", "2i", 0.4734, 0.6596, 0.4055], ["O", "2i", 0.4926, 0.4026, 0.1561]], "relaxed_in": "r²SCAN", "starting_structure": "a calculated one from the Materials Project"}, "ground_state": {"method": "r²SCAN", "program": "our DFT code", "energy_above_hull_meV_per_atom": 0, "magnetic_order": "none"}, "notes_on_the_results": {"notes": ["Aligned by the mean electrostatic potential, HSE06's valence-band top lies 0.52 eV below r²SCAN's, and its conduction-band bottom 0.50 eV above r²SCAN's, whose gap is 3.03 eV with the supercell's settings. These values leave out spin–orbit coupling, which narrows the ground state's gap by 0.09 eV. Unless it is said below, a deep level stays put while those edges move, so its depth changes by that edge's shift.", "The formation energies and levels are from single points in our DFT code with r²SCAN, at the same k-point, on the structures that VASP relaxed: the perfect cell's and the defect's at charges of +1, 0 and −1, and also as the trapped hole distorts it. The elements' energies are our DFT code's too, as the chemical potentials are. The structures, the spins, the orbitals that decide which states count and the relaxation that follows a capture are VASP's. So are r²SCAN's own gap and band edges above.", "The level (+1/−1) takes more than one electron at once (negative U), and there the charge 0 lies 0.22 eV higher with its hole self-trapped (and its self-interaction taken out).", "At a charge of −1, it has 6 O at 2.33 to 2.59 Å, where Bi had 6 O at 2.20 to 2.52 Å. At a charge of +1, it has 6 O at 2.12 to 2.23 Å, where Bi had 6 O at 2.20 to 2.52 Å, and lies 0.3 Å off the site.", "The following capture's numbers are only for information, and aren't settled, since one of its two states is never stable. At a charge of 0 the defect can capture an electron from the conduction-band bottom, which frees 2.78 eV. The atoms then move, by 2.9 amu^½ Å in mass-weighted distance, and give 0.95 eV to phonons, so the emission peaks at 1.83 eV. Of that relaxation, 0.34 eV is the correction for the cell's size, mostly for the ions' polarisation beyond it. The motion and its forces are only those within the cell. By the forces that set off that motion, the phonons' mean energy is 64 meV, and so the Huang–Rhys factor is 15. That makes the band 0.58 eV wide at half its height in the cold, and 0.63 eV at 300 K. The two states' parabolas cross 0.88 eV up, which is the classical barrier to capture without light. Any error in HSE06's gap passes into these energies. This capture is at the level (0/−1), 1.27 eV above the valence-band top and 2.78 eV below the conduction-band bottom. That isn't among the levels above, since the state at a charge of 0 misses being stable by 0.22 eV where it comes nearest. In that state the hole traps itself. 32% of its orbital is on one Pb, with 25% in all on three O nearby. The Pb's 6 bonds to O, of 2.33 to 2.59 Å, shorten by between 0.09 and 0.17 Å.", "With the Fermi level at the valence-band top, the formation energy is 1.18 eV at a charge of 0. By these runs that charge is never stable.", "O₂ is taken as no richer than at 1000 K and 1 bar, and all else is at 0 K. With the Fermi level less than 0.53 eV above the valence-band top, or less than 1.60 eV below the conduction-band bottom, its energy is below zero, so it would form until it had pushed the Fermi level back.", "The remaining notes are on the crystal's structure and ground state.", "Without spin–orbit coupling, a wide gap in r²SCAN of an oxide of Bi is typically within about 10% of the measured edge of absorption."]}, "run_times": {"this_property": ["Our DFT code, r²SCAN single point (34 atoms, 24 k-points): 10 s on 16 vCPUs (AMD EPYC).", "Our DFT code, HSE06 single point with band energies (34 atoms, 12 k-points, bands at 2 k-points): 3.6 min on 16 vCPUs (AMD EPYC).", "Our DFT code, r²SCAN single point with band energies (34 atoms, 40 k-points, bands at 4 k-points): 15 s on 16 vCPUs (AMD EPYC).", "Our DFT code, r²SCAN DFPT Γ-point phonons, permittivity and Born charges with their ground state (34 atoms, 24 k-points, further k-points of its own for the field's response): 2.3 min on 16 vCPUs (Intel Xeon).", "pydefect, finite-size charge corrections, 16 runs: 2 to 6 s each on 4 vCPUs, summing to 46 s.", "Our DFT code, r²SCAN single point, 5 runs (68 atoms, 1 k-point): from 14 s to 76 s (spin-polarised) on 4 vCPUs (Intel Xeon), summing to 4.1 min.", "Our DFT code, r²SCAN single point with band energies (34 atoms, 40 k-points, bands at 12 k-points): 90 s on 4 vCPUs (Intel Xeon).", "Its runs, timed or not, include those on the perfect crystal, and any on an element, but not those behind its hull of competing phases."]}}